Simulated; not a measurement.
{"formula": "YWN3", "space_group": "C2/c", "property": "orbital make-up of the electronic states", "method": {"name": "r²SCAN, with Löwdin's projections of the states", "program": "our DFT code", "known_error": "In our tests on 61 crystals, our DFT code and VASP agreed within 0.05 eV on a centre and 1 point on a share nine times in ten, but another choice of orbitals often changes a share by 10 to 60% of itself, and typically moves a centre by 0.1 eV, or by 0.3 for an early metal's d and 0.7 for a metal's p."}, "notes": ["Our DFT code projects the states on free atoms' orbitals, made orthogonal by Löwdin's method, and our own script averages over energy, so counts and shares are approximate.", "A shell's centre is the mean energy of the middle 80% of its filled states, over all its element's atoms, and its marks are the means around their 10% and 90% points. Its count includes its share of the bonds, so a formally empty shell has one too.", "What a shell has below the lowest energy that is counted, as in the 2s bands of N, O and F, is left out, so its count can be short.", "Energies are from the valence-band top, and states are counted down to −12 eV. A shell may have gaps between its marks, so its centre is a mean and needn't be a level. Weight in a distant band can pull a mark far out, and the centre too.", "The shares of the highest filled and the lowest empty state are means over any states that are degenerate with them. Those within 0.3 eV can differ, since a flatter band nearby can outweigh that state.", "The rest of the states lies in shells that aren't named, such as most elements' outer s, or in no orbital, as between the atoms. Most metals' empty p shells aren't projected on, so their neighbours' counts and shares take in part of that weight.", "The d shell of Y is wide enough to take in part of the neighbours' states, so its weight in the filled states can be too high.", "These states are calculated without spin–orbit coupling, which would split W 5d.", "The remaining notes are on the crystal's structure and ground state.", "The gap in r²SCAN is typically 20 to 30% too narrow, by our tests."], "values": {"filled_shells": {"Y 4d": {"electrons_per_atom": 1.3, "centre_eV": -2.38, "lower_mark_eV": -4.0, "upper_mark_eV": -0.7}, "W 5d": {"electrons_per_atom": 3.5, "centre_eV": -3.61, "lower_mark_eV": -4.7, "upper_mark_eV": -2.0}, "N 2p": {"electrons_per_atom": 4.1, "centre_eV": -2.29, "lower_mark_eV": -4.4, "upper_mark_eV": -0.5}}, "shares_within_0.3_eV_of_the_valence_band_top_percent": {"N 2p": 91, "Y 4d": 4, "W 5d": 2, "the rest": 3}, "shares_within_0.3_eV_of_the_conduction_band_bottom_percent": {"W 5d": 54, "N 2p": 22, "Y 4d": 17, "the rest": 7}, "shares_of_the_highest_filled_state_percent": {"N 2p": 95, "Y 4d": 1, "W 5d": 1, "the rest": 3}, "shares_of_the_lowest_empty_state_percent": {"W 5d": 52, "Y 4d": 25, "N 2p": 17, "the rest": 6}}, "structure": {"cell": {"a": 10.995, "b": 9.486, "c": 6.237, "beta": 111.23}, "sites": [["Y", "4e", 0, 0.0893, 0.25], ["Y", "4e", 0, 0.7059, 0.25], ["W", "8f", 0.209, 0.4093, 0.2321], ["N", "8f", 0.1112, 0.1097, 0.6535], ["N", "8f", 0.1329, 0.2418, 0.154], ["N", "8f", 0.143, 0.501, 0.4436]], "relaxed_in": "r²SCAN", "starting_structure": "a calculated one from the Materials Project"}, "ground_state": {"method": "r²SCAN", "program": "our DFT code", "energy_above_hull_meV_per_atom": 0, "magnetic_order": "none"}, "run_times": {"this_property": ["Our DFT code, r²SCAN single point with density of states (20 atoms, 80 k-points, 640-point k-mesh for the density of states): 34 s on 16 vCPUs (AMD EPYC)."]}}